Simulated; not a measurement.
{"formula": "SrIn2S4", "space_group": "Fddd", "property": "point defect", "of": {"defect": "Ni on In's site", "site": ["In", "32h", 0.0911, 0, 0.9464]}, "method": {"name": "HSE06 supercell at one k-point, with the atoms held where r²SCAN+rVV10 left them after a search in PBEsol, and corrected for its size", "program": "VASP 6.6.1, with our DFT code for the band gap and the permittivities, and pydefect 0.10.1 for the correction", "known_error": "Twelve levels of V to Ni in five semiconductors, none an oxide or halide, lay 0.2 eV too near the valence band on average and up to 0.75."}, "notes": ["Charges from +3 to −3 were calculated, in a supercell of 56 atoms whose images lie 12.3 Å apart. There, at one mean-value k-point, away from Γ, VASP relaxed 38 defect structures with PBEsol, and then, with r²SCAN+rVV10, the best at each charge that the defect held. A relaxation stops, often at its first step in the second functional, once it is predicted to gain under 4 meV more in the first or 8 meV in the second, and that gain is counted. One that runs out of steps may have up to 50 meV left. The size correction (after Kumagai and Oba) uses a static permittivity of 8.1 to 10.9 by axis. Of two sites it is on the one that is lowest at a charge of −1, by 0.08 eV in PBEsol. Its other charges were started only there, and on another site its levels may differ.", "Where Ni has a partly filled d or f shell, its levels are less sure, since its structures and spins come from semilocal functionals, and a hybrid too can misplace such a shell.", "Only the nearest neighbours are listed, so longer bonds may be left out.", "The remaining notes are on the crystal's structure and ground state.", "The gap in r²SCAN+rVV10 is typically 20 to 30% too narrow, by our tests."], "caution": "Some of these results are doubtful; see the notes after them.", "structure": {"origin_choice": 2, "cell": {"a": 13.066, "b": 20.901, "c": 21.098}, "sites": [["Sr", "8a", 0.125, 0.125, 0.125], ["Sr", "8b", 0.125, 0.125, 0.625], ["Sr", "16f", 0.125, 0.3717, 0.125], ["In", "32h", 0.0911, 0, 0.9464], ["In", "32h", 0.1242, 0.2507, 0.488], ["S", "32h", -0.0011, 0.0895, 0.9997], ["S", "32h", 0.006, 0.0016, 0.1565], ["S", "32h", 0.0014, 0.0888, 0.5], ["S", "32h", 0.0182, -0.0014, 0.6628]], "relaxed_in": "r²SCAN+rVV10", "starting_structure": "a measured one from the Crystallography Open Database"}, "values": {"host_band_gap_eV": 3.22, "stable_charges": [1, 0, -1], "transition_levels": [{"charges": "+1/0", "above_valence_band_eV": 0.07, "below_conduction_band_eV": 3.15}, {"charges": "0/-1", "above_valence_band_eV": 0.91, "below_conduction_band_eV": 2.31}]}, "ground_state": {"method": "r²SCAN+rVV10", "program": "our DFT code", "energy_above_hull_meV_per_atom": 0, "magnetic_order": "none"}, "notes_on_the_results": {"notes": ["VASP then ran HSE06 on six of the defect's structures and on the perfect cell, with the atoms held. Those are the states that were stable in r²SCAN or might become so, with any other spin that lay lowest in PBEsol but that neither of the two could hold, and the hybrid hasn't tested any other charge. The valence-band top is the perfect cell's highest level, moved by r²SCAN's step from its k-point to the true top, and the gap of 3.2 eV is HSE06's by our DFT code.", "As the Fermi level rises through the gap, the defect's charge goes from +1 to 0, then −1. (+1/0) lies 0.07 eV above the valence-band top and 3.15 eV below the conduction-band bottom. (0/−1) lies 0.91 eV above the valence-band top and 2.31 eV below the conduction-band bottom.", "Counting from the valence-band top, the study from r²SCAN+rVV10's energies, in the same gap, has (+1/0) at 0.39 eV; (0/−1) at 1.38 eV.", "At a charge of −1, with two unpaired electrons and 88% of the atoms' spin on one Ni, it has 4 S at 2.29 to 2.34 Å, where In had 4 S at 2.42 to 2.51 Å. At a charge of 0, with three unpaired electrons and 67% of the atoms' spin on one Ni, it has 4 S at 2.23 Å, where In had 4 S at 2.42 to 2.51 Å. At a charge of +1, with two unpaired electrons and 68% of the atoms' spin on one Ni, it has 4 S at 2.14 to 2.19 Å, where In had 4 S at 2.42 to 2.51 Å.", "In HSE06 some of the charge is in a band at a charge of +3, so that state is left out.", "In r²SCAN another spin lay about as low at a charge of +1. The hybrid may not have been run with that spin, so such a charge may be more stable than it seems here.", "The level (+1/0) lies so near the valence-band top that the charge +1 may not be stable. HSE06 often makes so wide a gap too narrow, by a few tenths of an eV or, in the widest, by over 2 eV, so levels may lie further from one edge or both than is given, and one just inside the true gap may be missed."]}, "run_times": {"this_property": ["Our DFT code, r²SCAN single point, 2 runs (56 atoms): 15 s (2×2×2 k-mesh) and 24 s (3×3×3 k-mesh) on 16 vCPUs (AMD EPYC).", "Our DFT code, r²SCAN single point with band energies, 2 runs (56 atoms, 2×2×2 k-mesh): 33 s (bands at 11 k-points) and 68 s (bands at 36 k-points) on 16 vCPUs (AMD EPYC).", "Our DFT code, HSE06 single point with band energies (56 atoms, 4 k-points, bands at 2 k-points): 4.2 min on 32 vCPUs (AMD EPYC).", "Our DFT code, r²SCAN single point with band energies (56 atoms, 3×3×3 k-mesh, bands at 4 k-points): 26 s on 16 vCPUs (AMD EPYC).", "Our DFT code, r²SCAN DFPT Γ-point phonons, permittivity and Born charges with their ground state (56 atoms, 16 k-points, further k-points of its own for the field's response): 10 min on 16 vCPUs (AMD EPYC).", "pydefect, finite-size charge corrections, 48 runs: 2 to 5 s each on 4 vCPUs, summing to 2.0 min.", "Its runs, timed or not, include those on the perfect crystal, and the semilocal search for the defect's structures."]}}